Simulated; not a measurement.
{"formula": "Be2C", "space_group": "Fm-3m", "property": "relaxed structure and ground state", "method": {"name": "LDA", "program": "dft", "in_general": "The crystal is relaxed with density functional theory in a plane-wave PAW code, using LDA, the local density approximation, with spin. DFT starts from a learned potential's guess (PET-MAD or PET-OMat) where that lies near the starting structure, and from the starting structure too where the guess goes far. A few collinear magnetic orders are tried wherever a moment survives, and the relaxation keeps the starting symmetry unless such an order lowers it. All this is at 0 K, for perfectly ordered crystals, without zero-point energy, spin–orbit coupling, a Hubbard U or long-range dispersion forces.", "caveats": ["Its PAW files were made for PBE, and in tests two programs' LDA formation energies typically differed by 0.01 eV per atom, and by 0.02 in oxides."]}, "values": {"volume_Å3_per_atom": 6.48, "density_g_per_cm3": 2.57, "formation_energy_eV_per_atom": -0.301, "band_gap_eV": 1.21, "least_direct_gap_eV": 4.11, "magnetic_order": "none"}, "structure": {"cell": {"a": 4.268}, "sites": [["Be", "8c", 0.25, 0.25, 0.25], ["C", "4a", 0, 0, 0]], "relaxed_in": "LDA", "starting_structure": "a measured one from the Crystallography Open Database", "before_relaxation": {"space_group": "Fm-3m", "cell": {"a": 4.33}, "sites": [["Be", "8c", 0.25, 0.25, 0.25], ["C", "4a", 0, 0, 0]]}}, "measured": ["Measured at an unlisted temperature: a = 4.330 Å (Wyckoff, Crystal Structures, volume 1, 1963; COD 9009053). The relaxed volume is 4.2% smaller."], "notes_on_the_results": {"notes": ["Relaxed Be₂C: space group Fm-3m, 3 atoms in the primitive cell, 6.48 Å³ per atom, 2.57 g/cm³", "Neighbours: Be has 4 C at 1.85 Å [BeC₄ tetrahedron]. C has 8 Be at 1.85 Å [CBe₈ cube]. The shortest Be–Be distance is 2.13 Å.", "Formation energy: −0.301 eV per atom, from hcp Be (space group P6_3/mmc) and graphite (space group P6_3/mmc).", "Magnetism: no moments survive from a start with parallel spins.", "Band gap (LDA): 1.21 eV, indirect, from Γ to X. The least direct gap is 4.11 eV, at Γ."]}, "run_times": {"this_calculation": ["LDA single point, 2 runs (3 atoms): 1 s (432 k-points, spin-polarised) and 1 s (12×12×12 k-mesh) on 4 vCPUs.", "LDA relaxation (3 atoms, 432 k-points, 4 steps): 1 s on 4 vCPUs (AMD EPYC).", "LDA single point with band energies, 4 runs (3 atoms, 432 k-points): from 1 s (bands at 108 k-points) to 1 s (bands at 11 k-points) on 4 vCPUs, summing to 4 s.", "Together these used 28 vCPU-seconds."]}}